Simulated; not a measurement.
{"formula": "Ti2Pt2GaSb", "space_group": "I-42d", "property": "Seebeck coefficient against doping and temperature", "of": {"carriers": "electrons"}, "method": {"name": "Boltzmann equation at a constant relaxation time, on HSE06's bands with spin–orbit coupling", "program": "The DFT code and BoltzTraP2 26.3.1", "known_error": "In our tests on 16 doped crystals with gaps under 1 eV in r²SCAN, it missed 66 measured coefficients by 20 μV/K in the median, and nine in ten by under 70. Our tests had bands that were fitted to HSE06's levels at fewer k-points."}, "notes": ["In an intermetallic compound of a transition metal, HSE06 can make the gap far too wide.", "Each mass is that of one parabolic band with as many electrons and the same conductivity or Seebeck coefficient. Those are of the electrons alone, and count the undoped crystal's own among them.", "The values without an axis are for grains of all orientations side by side.", "While one sign of carrier conducts, the coefficient depends on how the relaxation time changes with energy, and not on its length. The second set of values has scattering in proportion to the density of states, which in doped crystals missed measurements by more, nearly always falling short, and sometimes had the wrong sign.", "Doping only moves the Fermi level in the static crystal's bands, which is crude at 10²¹ per cm³. Phonon drag and polarons are left out, and whether the crystal can be so doped or so heated isn't calculated.", "The remaining notes are on the crystal's structure and ground state.", "In an intermetallic compound, boride, carbide or silicide of a transition metal, the gap in r²SCAN can be too wide as well as too narrow.", "With spin–orbit coupling a gap in r²SCAN is usually too narrow, so it needn't be nearer the real one than the gap without."], "caution": "Some of these results are doubtful; see the notes after them.", "structure": {"cell": {"a": 6.087, "c": 12.15}, "sites": [["Ti", "8c", 0, 0, 0.2438], ["Pt", "8d", 0.2412, 0.25, 0.125], ["Ga", "4a", 0, 0, 0], ["Sb", "4b", 0, 0, 0.5]], "relaxed_in": "r²SCAN", "starting_structure": "a calculated one from the Open Quantum Materials Database"}, "values": {"net_doping_per_cm3": [1e+18, 1e+19, 1e+20, 1e+21], "seebeck_coefficient_microvolt_per_K": {"300 K": [-630, -433, -252, -102], "600 K": [-744, -546, -350, -168], "900 K": [-759, -598, -401, -209]}, "seebeck_coefficient_with_scattering_by_density_of_states_microvolt_per_K": {"300 K": [-513, -317, -142, -50], "600 K": [-644, -446, -255, -98], "900 K": [-676, -516, -320, -139]}, "seebeck_coefficient_by_axis_microvolt_per_K": {"a": {"300 K": [-646, -450, -267, -115], "600 K": [-760, -562, -366, -180], "900 K": [-775, -609, -412, -218]}, "c": {"300 K": [-602, -405, -224, -68], "600 K": [-703, -505, -309, -127], "900 K": [-708, -562, -365, -177]}}, "conductivity_over_relaxation_time_1e18_per_ohm_m_s": {"300 K": [0.018, 0.18, 1.8, 17], "600 K": [0.015, 0.15, 1.5, 14], "900 K": [0.013, 0.13, 1.2, 12]}, "conductivity_over_relaxation_time_by_axis_1e18_per_ohm_m_s": {"a": {"300 K": [0.017, 0.17, 1.7, 18], "600 K": [0.017, 0.17, 1.7, 16], "900 K": [0.015, 0.15, 1.4, 14]}, "c": {"300 K": [0.02, 0.2, 1.9, 13], "600 K": [0.013, 0.13, 1.2, 9.6], "900 K": [0.0092, 0.087, 0.85, 7.1]}}, "undoped_seebeck_coefficient_microvolt_per_K": {"600 K": -78, "900 K": -84}, "undoped_seebeck_coefficient_with_scattering_by_density_of_states_microvolt_per_K": {"600 K": -103, "900 K": -29}, "undoped_seebeck_coefficient_by_axis_microvolt_per_K": {"a": {"600 K": -138, "900 K": -157}, "c": {"600 K": null, "900 K": 106}}, "undoped_conductivity_over_relaxation_time_1e18_per_ohm_m_s": {"600 K": 2.6e-05, "900 K": 0.0036}, "undoped_conductivity_over_relaxation_time_by_axis_1e18_per_ohm_m_s": {"a": {"600 K": 2.8e-05, "900 K": 0.0039}, "c": {"600 K": 2.4e-05, "900 K": 0.003}}, "undoped_carriers_of_each_sign_per_cm3": {"600 K": 900000000000000.0, "900 K": 1.5e+17}, "fermi_level_above_the_conduction_band_bottom_eV": {"300 K": [-0.11, -0.05, 0.02, 0.12], "600 K": [-0.3, -0.18, -0.06, 0.09], "900 K": [-0.52, -0.34, -0.16, 0.04]}, "conductivity_mass_in_electron_masses": {"300 K": [1.6, 1.6, 1.6, 1.7], "600 K": [1.8, 1.8, 1.8, 2.0], "900 K": [2.2, 2.2, 2.3, 2.4]}, "seebeck_mass_in_electron_masses": {"300 K": [2.9, 2.9, 3.2, 3.7], "600 K": [3.5, 3.5, 3.5, 3.6], "900 K": [3.5, 3.5, 3.5, 3.5]}, "highest_power_factor_over_relaxation_time_1e10_W_per_m_K2_s": {"300 K": 18, "600 K": 40, "900 K": 51}, "doping_at_that_power_factor_per_cm3": {"300 K": 6e+20, "600 K": 1e+21, "900 K": 1e+21}, "seebeck_coefficient_at_that_power_factor_microvolt_per_K": {"300 K": -130, "600 K": -168, "900 K": -209}, "gap_of_these_bands_eV": 1.34}, "ground_state": {"method": "r²SCAN", "program": "dft", "energy_above_hull_meV_per_atom": 0, "magnetic_order": "none"}, "notes_on_the_results": {"notes": ["HSE06's levels were calculated at every k-point. A rough fit to them, from r²SCAN's bands, served only to choose the first of those k-points.", "The bands have a gap of 1.34 eV, against a gap of 0.81 eV in r²SCAN with spin–orbit coupling.", "Within 0.3 eV of their bottom, the conduction bands have minima at Γ (one valley), at the zone-boundary point k = (0, 0, 1) (one valley, shared by 2 bands, 0.05 eV higher), at Γ (one valley, 0.07 eV higher) and at the zone-boundary point k = (0, 0, 1) (one valley, shared by 2 bands, 0.10 eV higher). Here k is in the reciprocal axes of the conventional cell. Valleys with a barrier of under 15 meV between them count as one. Where two bands cross, the interpolation can make the crossing look like a valley.", "The sums count the calculated bands' states within 1.2 eV of the band edges, with BoltzTraP2's limit on the Fermi function's argument (fd._FD_XMAX) set to 60. For the second set, our script finds the mean squared velocity at each energy in bins of 0.005 meV, on up to eight randomly shifted k-meshes. Some of the higher conduction bands in that range were left out, which can make the values at 900 K slightly off.", "BoltzTraP2 interpolated the bands from 113 k-points that symmetry leaves distinct, and misses further points near the edges by about 3 meV. As a check, the sums were repeated with those further points in the interpolation, with other random shifts. That changes the given tables of Seebeck coefficients and conductivities by 10% or less, with a coefficient's size taken as at least 86 μV/K and at most 500. Any that it changes by over 10%, or doesn't give, is null, as is an axis's coefficient wherever its conductivity is. So is any mass or power factor that rests on one, or itself changes by over 10%, or whose best doping isn't settled.", "The undoped crystal's own electrons and holes change the coefficient by 10 μV/K or more up to 10¹⁸ per cm³ at 900 K, and the second set's often at heavier doping and lower temperature too. Those values hang on the gap, and on giving electrons and holes the same relaxation time.", "The undoped values hang on the gap, and the coefficient above all on the assumption that electrons and holes have the same relaxation time. At 600 K they hold only for a perfect crystal, since a real one's defects can outnumber so few carriers. At 300 K so few carriers cross the gap that they aren't given.", "The highest power factor is sought among the dopings of 10¹⁷ to 10²¹ per cm³ that give the coefficient the carriers' own sign, and leave the Fermi level within 0.5 eV of the gap. At 600 and 900 K it is still rising at one of those limits."]}, "run_times": {"this_property": ["r²SCAN+SOC single point with band energies, 6 runs (12 atoms, 75 k-points): from 11 s (bands at 5 k-points) to 72 s (bands at 74 k-points) on 16 vCPUs, summing to 3.0 min.", "Gaussian-process model of a hybrid's correction to the bands, 5 runs: 1 to 7 s each on 4 vCPUs (Intel Xeon), summing to 15 s.", "HSE06+SOC single point with band energies, 5 runs (12 atoms, 16 k-points, light settings): from 2.3 min to 3.9 min (both of those: bands at 12 k-points) on 16 vCPUs, summing to 15 min.", "HSE06+SOC single point with band energies, 4 runs (12 atoms, 16 k-points, light settings): from 4.6 min (bands at 3 k-points) to 67 min (bands at 72 k-points) on 16 vCPUs (Intel Xeon), summing to 1.7 h.", "BoltzTraP2, band interpolation and Boltzmann transport, 2 runs (12 atoms, 36 bands): 34 s (145 irreducible k-points) and 40 s (113 irreducible k-points) on 4 vCPUs (Intel Xeon).", "BoltzTraP2, band interpolation and search for valleys (12 atoms, 36 bands, 113 irreducible k-points): 2 s on 4 vCPUs (Intel Xeon).", "Together these used 32 vCPU-hours."]}}